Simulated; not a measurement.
{"formula": "CdZnO2", "space_group": "Pmn2_1", "property": "refractive index and optical absorption", "method": {"name": "r²SCAN by independent particles, moved to HSE06's gap, without excitons, local fields, phonons or spin–orbit coupling", "program": "dft", "known_error": "In our tests on 54 crystals with direct gaps over 1.2 eV, it missed the refractive index measured below the gap by 3% on average, while Abbe numbers were about a quarter too high, and absorption near the edge was often only half the measured."}, "notes": ["The onsets share the error of HSE06's gap. In our tests on 31 oxides and halides of Zn, Cd, Ga, In, Ge, Sn or Sb, HSE06's gap was nearly always narrower than the measured one, by 0.55 eV on average.", "The remaining notes are on the crystal's structure and ground state.", "The gap of an oxide of Zn, Cd, In or tetravalent Sn in r²SCAN is often half the real one."], "caution": "Some of these results are doubtful; see the notes after them.", "structure": {"cell": {"a": 3.366, "b": 6.925, "c": 4.734}, "sites": [["Cd", "2a", 0, 0.1399, 0], ["Zn", "2a", 0, 0.6143, 0.0076], ["O", "2a", 0, 0.3991, 0.7321], ["O", "2a", 0, 0.8571, 0.7968]], "relaxed_in": "r²SCAN", "starting_structure": "a calculated one from the Alexandria database"}, "values": {"refractive_index_at_long_wavelengths": 2.19, "electronic_permittivity": 4.79, "refractive_index_at_589_nm": 2.23, "refractive_index_at_589_nm_by_polarisation": {"along a": 2.22, "along b": 2.26, "along c": 2.21}, "birefringence_at_long_wavelengths": 0.057, "birefringence_at_589_nm": 0.058, "abbe_number": null, "onset_of_direct_absorption_at_1_per_μm_eV": 1.48, "onset_above_band_gap_eV": 0.01, "onset_of_direct_absorption_at_10_per_μm_eV": 1.96, "direct_absorption_at_589_nm_per_μm": 11, "efficiency_of_an_ideal_solar_cell_0.5_μm_thick_by_direct_absorption_percent": 31.9}, "ground_state": {"method": "r²SCAN", "program": "dft", "energy_above_hull_meV_per_atom": 66, "magnetic_order": "none"}, "notes_on_the_results": {"notes": ["Every transition is moved up by 1.10 eV, which makes the least direct gap 1.47 eV, as in HSE06. That is also its band gap.", "The transition across r²SCAN's least direct gap, at Γ, is allowed: its Kane energy 2|p|²/m is 2.82 eV, as a mean over polarisations (0.00 along a, 4.4 along b and 4.1 along c). That is summed over the 2 transitions within about 0.03 eV of the lowest. Another strong transition lies only 0.05 eV higher, and isn't counted.", "The polarisations' onsets lie close together: their spread, from where one reaches 1 per μm to where all do, is 0.04 eV.", "Up to 8 eV, the mean ε₂, smoothed, has a peak of 2.3 at 2.0 eV.", "Light of 589 nm lies above the direct gap, so the index there is the real part of a complex one, which we haven't tested and which can change fast with the wavelength. The mean index doesn't rise from 656 nm to 486, where it is 2.34 and 2.08, so it has no Abbe number.", "Sunlight (AM1.5G) offers 29.9 mA/cm² above the band gap of 1.47 eV, of which a film 500 nm thick on a mirror, with no reflection at its front, absorbs 29.5. With only the radiative loss of a perfect absorber with that gap, a film's efficiency would be 31.9%. That is as uncertain as the absorption near the edge.", "The shift exceeds the gap that it corrects, so the strength of the absorption near the edge is uncertain.", "The remaining notes are on the crystal's structure and ground state.", "Another structure of this formula, one from Alexandria in space group Pna2_1, lies 25 meV per atom below the crystal."]}, "run_times": {"this_property": ["HSE06 single point (8 atoms, 128 k-points): 12 s on 16 vCPUs (AMD EPYC).", "r²SCAN single point with independent-particle optics, 2 runs (8 atoms, 288 k-points): 24 s (1 k-point for the optics, 10 empty bands) and 4.7 min (25 empty bands) on 4 vCPUs (AMD EPYC).", "Together these used 23 vCPU-minutes."]}}